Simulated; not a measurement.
{"formula": "Ca2CuZn4Ga3", "space_group": "P-4m2", "property": "optical response and colour of a metal", "method": {"name": "r²SCAN", "program": "dft", "known_error": "In our tests on 21 metals, its reflectance near 633 nm missed the measured one by 4 percentage points in the median, but by 19 to 28 in copper, TiN and AuAl₂, and in an earlier test by 38 in VN."}, "notes": ["The spectrum is that of independent particles, without local fields or spin–orbit coupling. The free electrons' damping isn't calculated, but taken as 0.1 eV. The transitions between bands are smeared by 0.1 eV, and their lifetimes, which would smooth peaks and dips, are left out.", "A reflectance is a flat surface's at normal incidence, and the colour is that of its mirror reflection in daylight. They and ε are means over polarisations. The film is free-standing and has that mean ε, and the sunlight is AM1.5G. The sphere is far smaller than the wavelength, and a value for a range is a mean over photon energy.", "The lowest plasmon is taken as the first energy at which ε₁ rises through zero with an ε₂ under 2, or under 5 if that zero is sharp. The strongest peak of energy loss can lie far higher. Over 8 eV ε₁ often grazes zero, so the plasmon can be many eV wide, and another zero could have counted. Its energy hasn't been tested against measurement."], "structure": {"cell": {"a": 4.159, "c": 10.627}, "sites": [["Ca", "2g", 0, 0.5, 0.2459], ["Cu", "1a", 0, 0, 0], ["Zn", "1c", 0.5, 0.5, 0.5], ["Zn", "1d", 0, 0, 0.5], ["Zn", "2g", 0, 0.5, 0.8709], ["Ga", "1b", 0.5, 0.5, 0], ["Ga", "2g", 0, 0.5, 0.6383]], "relaxed_in": "r²SCAN", "starting_structure": "a calculated one from the Alexandria database"}, "values": {"unscreened_plasma_energy_of_free_electrons_eV": 5.89, "least_unscreened_plasma_energy_over_polarisations_eV": 5.38, "polarisation_of_plasmon_and_onset": "across c", "lowest_plasmon_eV": 12.89, "interband_onset_eV": null, "reflectance_percent": {"450 nm": 54, "550 nm": 60, "633 nm": 60, "650 nm": 62}, "permittivity_at_633_nm": {"ε1": -6.8, "ε2": 13}, "interband_ε2": {"0.5 eV": 89, "0.75 eV": 39, "1 eV": 24, "1.25 eV": 16, "1.5 eV": 17, "2 eV": 13, "3 eV": 10, "5 eV": 5.8}, "plasmonic_quality_−ε1/ε2_at_633_nm": 0.5, "colour_CIELAB": {"L*": 81, "a*": 0, "b*": 5, "C*": 5}, "sunlight_absorbed_by_an_opaque_piece_percent": 32, "daylight_through_a_10_nm_film_percent": 30, "width_of_hyperbolic_range_eV": 0.0, "absorption_of_a_small_sphere_in_water_um2_per_um3": {"400 to 700 nm": 21, "700 to 1350 nm": 5.0}, "mean_interband_ε2_from_800_to_2500_nm": 32}, "ground_state": {"method": "r²SCAN", "program": "dft", "energy_above_hull_meV_per_atom": 57, "magnetic_order": "none"}, "notes_on_the_results": {"notes": ["The free electrons' plasma energy is 5.89 eV (6.1 across c and 5.4 along c). The plasmon is given for light polarised across c, where the crystal conducts best. With the transitions between bands, the lowest plasmon lies at 12.89 eV, where that polarisation's ε₁ rises through zero and ε₂, with the free electrons' part, is 0.44.", "For light polarised across c, the ε₂ of the transitions between bands is already over 1 at 0.3 eV, the lowest energy that is looked at, so no onset is given. A clear window, in which it stays under 1 just above the plasmon, is looked for only where the plasmon lies under 5 eV.", "At 633 nm, by axis, ε is −3.9 + 15i across c and −13 + 11i along c. Depending on the polarisation, it reflects 54% across c and 72% along c, a contrast of 17 points by the unrounded values.", "The absorption of a small sphere of it in water has no strong, clear peak between 0.5 and 5 eV, but rises to 89 μm² per μm³ by 5 eV. The sphere's plasmon needs ε₁ near −3.5 and a small ε₂."]}, "run_times": {"this_property": ["r²SCAN single point with independent-particle optics (10 atoms, 324 k-points, 162-point k-mesh for the optics, 130 bands, k·p interpolation between the k-points): 99 s on 4 vCPUs (AMD EPYC)."]}}